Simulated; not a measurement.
{"formula": "LaTl", "space_group": "Pm-3m", "property": "Bader charges", "method": {"name": "r²SCAN, with Bader's analysis of the density", "program": "our DFT code", "known_error": "In our tests on over 100 crystals, our DFT code's and VASP's mean charges of an element differed by 0.01 e in the median, and by about 0.3 e at most, in perchlorates, where our DFT code's match a calculation with all the electrons."}, "notes": ["A Bader charge is not an oxidation state: in a salt it's usually smaller, and in an alloy it also counts how the atoms share the space.", "Our own script averages the atoms' charges, and gives any maximum of the density on a bond between two like atoms of a non-metal or metalloid to those atoms.", "Electrons between the atoms, as in an electride, count as an atom's unless the density has a maximum there.", "The values leave out spin–orbit coupling."], "structure": {"cell": {"a": 3.977}, "sites": [["La", "1a", 0, 0, 0], ["Tl", "1b", 0.5, 0.5, 0.5]], "relaxed_in": "r²SCAN", "starting_structure": "a measured one from the Crystallography Open Database"}, "values": {"mean_charges_e": {"La": 1.25, "Tl": -1.25}, "mean_basin_volumes_Å3": {"La": 26.4, "Tl": 36.6}}, "ground_state": {"method": "r²SCAN", "program": "our DFT code", "energy_above_hull_meV_per_atom": 0, "magnetic_order": "none"}, "run_times": {"this_property": ["Our DFT code, r²SCAN single point with Bader charges (2 atoms, 3,456 k-points): 5 s on 4 vCPUs (AMD EPYC)."]}}